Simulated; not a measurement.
{"formula": "C9H5Cl2NO", "space_group": "P2/c", "property": "spin–orbit splittings at the band edges", "method": {"name": "r²SCAN with spin–orbit coupling", "program": "dft", "known_error": "In our tests on 11 semiconductors with no atom heavier than tellurium, r²SCAN's split-off energies were typically 5% under the measured ones (in Carrier and Wei, arXiv:cond-mat/0403409), while its gaps are usually too narrow, and its spin splittings have had only one test against measurement (Sakano et al., arXiv:1205.3005)."}, "notes": ["The bands, and so the gap, were made self-consistent with spin–orbit coupling, with no atom moved.", "The crystal has an inversion, which with time reversal keeps every level twofold, so no band's spins are split.", "Coordinates of k are in the reciprocal axes of the conventional cell.", "The remaining notes are on the crystal's structure and ground state.", "In a crystal of molecules, the gap in r²SCAN+rVV10 was typically 35 to 45% narrower than by G₀W₀ in our tests."], "values": {"r²SCAN_gap_without_the_coupling_eV": 2.34, "r²SCAN_gap_with_the_coupling_eV": 2.34, "valence_top_at": "zone-boundary point k = (0.5, 0, 0)", "conduction_bottom_at": "Γ", "valence_spin_splitting_meV": 0, "valence_spin_splitting_coefficient_α_eV_Å": 0, "conduction_spin_splitting_meV": 0, "conduction_spin_splitting_coefficient_α_eV_Å": 0}, "structure": {"cell": {"a": 15.451, "b": 3.746, "c": 16.02, "beta": 118.52}, "sites": [["C", "4g", 0.0589, 0.093, 0.4309], ["C", "4g", 0.136, 0.1843, 0.5207], ["C", "4g", 0.1654, 0.1547, 0.8841], ["C", "4g", 0.1781, 0.3239, 0.811], ["C", "4g", 0.2306, 0.0975, 0.5419], ["C", "4g", 0.2484, 0.0792, 0.9742], ["C", "4g", 0.2727, 0.4221, 0.8318], ["C", "4g", 0.3428, 0.186, 0.99], ["C", "4g", 0.3548, 0.3552, 0.9204], ["H", "4g", 0.017, 0.1549, 0.0885], ["H", "4g", 0.0409, 0.2617, 0.7127], ["H", "4g", 0.1212, 0.3189, 0.5724], ["H", "4g", 0.2921, 0.1636, 0.6104], ["H", "4g", 0.4268, 0.4354, 0.9317], ["O", "4g", 0.103, 0.3897, 0.7254], ["N", "4g", 0.0725, 0.07, 0.865], ["Cl", "4g", 0.2915, 0.3758, 0.2449], ["Cl", "4g", 0.4453, 0.1013, 0.0988]], "relaxed_in": "r²SCAN+rVV10", "starting_structure": "a measured one from the Crystallography Open Database"}, "ground_state": {"method": "r²SCAN+rVV10", "program": "dft", "energy_above_hull_meV_per_atom": 282, "magnetic_order": "none"}, "notes_on_the_results": {"notes": ["Without the coupling, neither edge is a threefold level that lies clear of the other bands, so no split-off energy is given."]}, "run_times": {"this_property": ["r²SCAN single point, 2 runs (72 atoms): 16 s (18 k-points) and 27 s (56 k-points) on 16 vCPUs (Intel Xeon).", "r²SCAN single point with band energies, 2 runs (72 atoms, 18 k-points): 27 s (bands at 21 k-points) and 40 s (bands at 37 k-points) on 16 vCPUs (Intel Xeon).", "r²SCAN+SOC single point with band energies (72 atoms, 18 k-points, with a search for the band edges over many further k-points): 44 s on 16 vCPUs (Intel Xeon).", "Together these used 41 vCPU-minutes."]}}